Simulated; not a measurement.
{"formula": "C22H22N4NiO4", "space_group": "P-1", "property": "Bader charges", "method": {"name": "r²SCAN+rVV10, with Bader's analysis of the density", "program": "our DFT code", "known_error": "In our tests on over 100 crystals, our DFT code's and VASP's mean charges of an element differed by 0.01 e in the median, and by about 0.3 e at most, in perchlorates, where our DFT code's match a calculation with all the electrons."}, "notes": ["Sites are numbered by element in the order of the structure's list, and are given only where an element's atoms differ by 0.05 e or more.", "A Bader charge is not an oxidation state: in a salt it's usually smaller, and in an alloy it also counts how the atoms share the space.", "Our own script averages the atoms' charges, and gives any maximum of the density on a bond between two like atoms of a non-metal or metalloid to those atoms.", "The remaining notes are on the crystal's structure and ground state.", "Without a U, the gap in r²SCAN+rVV10 of a compound with moments on an open d shell can be several times too narrow.", "r²SCAN+rVV10 can choose the wrong magnetic order, or give one to a crystal that really has none."], "caution": "The crystal's structure or ground state is in some doubt; see the notes after the results.", "structure": {"cell": {"a": 6.054, "b": 9.557, "c": 10.307, "alpha": 63.74, "beta": 85.48, "gamma": 74.19}, "sites": [["N", "2i", 0.0382, 0.6705, 0.5144], ["N", "2i", 0.2571, 0.8066, 0.1525], ["H", "2i", 0.0025, 0.76, 0.7218], ["H", "2i", 0.0967, 0.6334, 0.1756], ["H", "2i", 0.2148, 0.4463, 0.9563], ["H", "2i", 0.2603, 0.0656, 0.5575], ["H", "2i", 0.2542, 0.3815, 0.1446], ["H", "2i", 0.2374, 0.2506, 0.6937], ["H", "2i", 0.2735, 0.8712, 0.5729], ["H", "2i", 0.4516, 0.2842, 0.053], ["H", "2i", 0.4088, 0.4001, 0.3379], ["H", "2i", 0.4848, 0.8997, 0.6642], ["H", "2i", 0.4454, 0.9615, 0.1427], ["Ni", "1a", 0, 0, 0], ["C", "2i", 0.0084, 0.814, 0.7938], ["C", "2i", 0.1312, 0.2224, 0.087], ["C", "2i", 0.1596, 0.9127, 0.7616], ["C", "2i", 0.1974, 0.5699, 0.5805], ["C", "2i", 0.2708, 0.3404, 0.0603], ["C", "2i", 0.2489, 0.6519, 0.2071], ["C", "2i", 0.3028, 0.9366, 0.631], ["C", "2i", 0.3807, 0.2832, 0.7186], ["C", "2i", 0.3877, 0.4433, 0.6662], ["C", "2i", 0.4218, 0.5231, 0.2968], ["C", "2i", 0.4387, 0.837, 0.1901], ["O", "2i", 0.152, 0.164, -0.004], ["O", "2i", 0.1894, 0.9838, 0.8346]], "relaxed_in": "r²SCAN+rVV10", "starting_structure": "a measured one from the Crystallography Open Database"}, "values": {"mean_charges_e": {"N": -1.28, "H": 0.07, "Ni": 1.34, "C": 0.33, "O": -1.23}, "charges_of_unlike_sites_e": {"H1": 0.03, "H2": 0.11, "H3": 0.04, "H4": 0.07, "H5": 0.01, "H6": 0.15, "H7": 0.02, "H8": 0.05, "H9": 0.09, "H10": 0.03, "H11": 0.14, "C1": -0.08, "C2": 0.81, "C3": 0.85, "C4": 0.93, "C5": -0.05, "C6": 0.55, "C7": -0.05, "C8": 0.02, "C9": 0.07, "C10": 0.0, "C11": 0.58}, "mean_basin_volumes_Å3": {"N": 17.8, "H": 6.6, "Ni": 8.8, "C": 10.2, "O": 13.8}}, "ground_state": {"method": "r²SCAN+rVV10", "program": "our DFT code", "energy_above_hull_meV_per_atom": 217, "magnetic_order": "ferromagnetic", "kind_of_order_is_decided_in_this_method": false}, "notes_on_the_results": {"notes": ["The remaining notes are on the crystal's structure and ground state.", "Its volume ends 8% smaller than in the measured structure from which it began. The calculation leaves out thermal and zero-point expansion.", "The magnetic order is undecided, since the lowest states are too close to rank with confidence."]}, "run_times": {"this_property": ["Our DFT code, r²SCAN+rVV10 single point with Bader charges (53 atoms, 96 k-points, spin-polarised): 87 s on 16 vCPUs (AMD EPYC)."]}}